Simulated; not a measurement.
{"series": "Films of YPd2Si2 (ThCr2Si2 type) with diffuse faces", "what_changes": "the face and the current's direction", "about": "These values are gathered from the members' own records, and the series may have further members that aren't given here. A pair of members is compared in the methods that have both. The methods disagree on it if two put it in opposite orders, each by more than any stated margin, and it's otherwise too close to tell if one is within that margin. Signs are counted likewise. A percentage is null where the mean size is within the margin. Agreement between methods doesn't show that they're right.", "quantities": [{"quantity": "the resistivity at 10 nm and 295 K, in µΩ cm", "methods_and_checks": ["Plane-wave PAW DFT, on perfect crystals, each at its functional's own 0 K lattice. Each film or square line is a flawless single crystal at 295 K, with the bulk's bands, and with walls that are assumed to scatter every electron diffusely. Grain boundaries, liners, surface states and confinement are left out, so the narrowest widths only show that model's limit. It's solved in the relaxation-time approximation, in which each state takes the transport time of the nearest patch of the Fermi surface in the bulk's full Boltzmann solution for scattering by phonons. A mean is over 192 evenly spread orientations, as for long grains in series. This model passed its lab check on elemental metals' films. With diffuse faces the main method differed from 16 measured rises in resistivity of thin single-crystal films, of 6 elemental metals and nearly all from one laboratory, by 39% on average (12 too low), where our limit for passing is 50%, and gave about half of the one magnet's. It differed from 12 less certain values by a factor of 1.5 on average. An earlier study of this model missed a stricter limit on more films. Lines are unchecked. No compound has a firm check. The indices count a conventional cell whose a, b and c are 4.13, 4.13 and 9.93 Å."], "members": [{"member": "(001), with the current along [100]", "r²SCAN": 29.4, "PBEsol": 30.4, "RPBE": 31.6, "r²SCAN with spin–orbit coupling": 29.9}, {"member": "(001), with the current at right angles to [100]", "r²SCAN": 29.4, "PBEsol": 30.4, "RPBE": 31.6, "r²SCAN with spin–orbit coupling": 29.9}, {"member": "(100), with the current along [010]", "r²SCAN": 27.7, "PBEsol": 28.3, "RPBE": 29.7, "r²SCAN with spin–orbit coupling": 28.0}, {"member": "(100), with the current at right angles to [010]", "r²SCAN": 11.3, "PBEsol": 11.6, "RPBE": 12.0, "r²SCAN with spin–orbit coupling": 11.4}, {"member": "(110), with the current along [1-11]", "r²SCAN": 15.5, "PBEsol": 15.9, "RPBE": 16.5, "r²SCAN with spin–orbit coupling": 15.7}, {"member": "(110), with the current at right angles to [1-11]", "r²SCAN": 22.7, "PBEsol": 23.4, "RPBE": 24.4, "r²SCAN with spin–orbit coupling": 23.1}, {"member": "(101), with the current along [010]", "r²SCAN": 29.1, "PBEsol": 29.6, "RPBE": 31.0, "r²SCAN with spin–orbit coupling": 29.4}, {"member": "(101), with the current at right angles to [010]", "r²SCAN": 14.0, "PBEsol": 14.4, "RPBE": 15.0, "r²SCAN with spin–orbit coupling": 14.3}, {"member": "(111), with the current along [1-10]", "r²SCAN": 26.6, "PBEsol": 27.4, "RPBE": 28.6, "r²SCAN with spin–orbit coupling": 27.0}, {"member": "(111), with the current at right angles to [1-10]", "r²SCAN": 12.6, "PBEsol": 13.0, "RPBE": 13.5, "r²SCAN with spin–orbit coupling": 12.8}], "agreement": {"margin": 0.2, "all methods": {"on_each_member's_sign": {"agree": 10, "disagree": 0}, "on_each_pair's_order": {"agree": 44, "disagree": 0, "too_close_to_tell": 1}}, "PBEsol against r²SCAN": {"on_each_member's_sign": {"agree": 10, "disagree": 0}, "on_each_pair's_order": {"agree": 44, "disagree": 0, "too_close_to_tell": 1}, "mean_difference": 0.61, "mean_absolute_difference_as_percent_of_the_mean_size": 2.8, "mean_absolute_difference_in_changes_between_members_as_percent_of_their_mean_size": 3.4}, "RPBE against r²SCAN": {"on_each_member's_sign": {"agree": 10, "disagree": 0}, "on_each_pair's_order": {"agree": 44, "disagree": 0, "too_close_to_tell": 1}, "mean_difference": 1.56, "mean_absolute_difference_as_percent_of_the_mean_size": 7.1, "mean_absolute_difference_in_changes_between_members_as_percent_of_their_mean_size": 7.8}, "r²SCAN with spin–orbit coupling against r²SCAN": {"on_each_member's_sign": {"agree": 10, "disagree": 0}, "on_each_pair's_order": {"agree": 44, "disagree": 0, "too_close_to_tell": 1}, "mean_difference": 0.32, "mean_absolute_difference_as_percent_of_the_mean_size": 1.5, "mean_absolute_difference_in_changes_between_members_as_percent_of_their_mean_size": 1.8}}}]}